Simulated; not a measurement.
{"formula": "Hf4AgIn5", "space_group": "P4/mmm", "property": "relaxed structure and formation energy", "method": {"name": "r²SCAN", "program": "dft", "known_error": "On alloys and other crystals with few anions or none in our tests, it missed measured formation enthalpies by 0.05 eV per atom and volumes by 1.5% on average. Its competing phases and elements may have used any of our builds. Put on one zero, their energies agreed within 0.13 meV per atom in nine of ten, but about one magnetic run in fifty ended in another state."}, "notes": ["A learned potential took the relaxation's first steps, and DFT finished it. No distortion of lower symmetry was looked for, except any that an order of spins or orbitals brings, so the crystal may be unstable against one.", "The values with spin–orbit coupling rest on a further run, with no atom moved. All the others leave it out.", "The hull is built from a list of measured and predicted phases of these elements, in the same method. Most of those were relaxed by a learned potential and then loosely by DFT, which in a few left the potential's cell as it was.", "In our tests the cohesive energies of 22 transition metals missed by 0.4 eV per atom on average, and a compound carries its elements' errors in proportion.", "The states at the Fermi level are averaged over about 0.1 eV.", "A label such as Hf1 counts that element's sites, in the structure's order.", "The formation energy is relative to hcp Hf, fcc Ag and tetragonal In.", "Our list of phases has no other structure of this formula, so none was compared."], "values": {"formation_energy_eV_per_atom": -0.207, "energy_above_hull_meV_per_atom": 23, "cohesive_energy_eV_per_atom": 4.24, "band_gap_eV": 0.0, "states_at_fermi_level_per_eV_per_atom": 0.5, "unenhanced_sommerfeld_coefficient_mJ_per_K2_per_mol_of_atoms": 1.17, "density_g_per_cm3": 11.02, "volume_Å3_per_atom": 21.03, "magnetic_order": "none", "formation_energy_with_spin_orbit_eV_per_atom": -0.209, "band_gap_with_spin_orbit_eV": 0.0, "states_at_fermi_level_with_spin_orbit_per_eV_per_atom": 0.5, "dimensions_of_bonding": 3, "is_polar": false, "nearest_neighbours_Å": {"Ag–In": 2.99, "Hf–In": 3.09, "In–In": 3.12}, "neighbours": {"Hf1": "8 In (4 at 3.09 and 4 at 3.12 Å) and 4 Hf at 3.12 Å [cuboctahedron]", "Hf2": "8 In (4 at 3.11 and 4 at 3.12 Å) and 4 Hf at 3.12 Å [cuboctahedron]", "Ag": "8 In at 2.99 Å and 4 Ag at 3.12 Å [cuboctahedron]", "In1": "4 In at 3.12 Å and 8 Hf at 3.12 Å [cuboctahedron]", "In2": "4 Ag at 2.99 Å, 4 Hf at 3.09 Å and 4 In at 3.12 Å [cuboctahedron]", "In3": "8 Hf (4 at 3.11 and 4 at 3.12 Å) and 4 In at 3.12 Å [cuboctahedron]"}, "lowest_mixture_of_other_formulas": [{"formula": "HfIn", "space_group": "P4/mmm", "share_of_atoms": 0.686, "formation_energy_eV_per_atom": -0.257, "structure_is_by_analogy": true}, {"formula": "Hf2In5", "space_group": "P4/mbm", "share_of_atoms": 0.2, "formation_energy_eV_per_atom": -0.251, "structure_is_from": "the Materials Project"}, {"formula": "Ag7In", "space_group": "Fm-3m", "share_of_atoms": 0.114, "formation_energy_eV_per_atom": -0.032, "structure_is_from": "Alexandria"}], "energy_above_that_mixture_meV_per_atom": 23}, "structure": {"cell": {"a": 3.119, "c": 21.61}, "sites": [["Hf", "2g", 0, 0, 0.194], ["Hf", "2g", 0, 0, 0.3979], ["Ag", "1a", 0, 0, 0], ["In", "1d", 0.5, 0.5, 0.5], ["In", "2h", 0.5, 0.5, 0.0937], ["In", "2h", 0.5, 0.5, 0.2963]], "relaxed_in": "r²SCAN", "before_relaxation": {"source": "a calculated one from the Alexandria database", "space_group": "P4/mmm", "cell": {"a": 3.148, "c": 21.612}, "sites": [["Hf", "2g", 0, 0, 0.195], ["Hf", "2g", 0, 0, 0.3984], ["Ag", "1a", 0, 0, 0], ["In", "1d", 0.5, 0.5, 0.5], ["In", "2h", 0.5, 0.5, 0.0949], ["In", "2h", 0.5, 0.5, 0.297]]}}, "notes_on_the_results": {"notes": ["No lower state came from starting with parallel spins."]}, "run_times": {"relaxation_and_ground_state": ["The learned potential PET-MAD, first guess at the structure, which DFT may not use (10 atoms): 12 s on 4 vCPUs (AMD EPYC).", "r²SCAN single point, 5 runs (10 atoms): from 11 s (144 k-points, light settings) to 26 s (484 k-points) on 4 vCPUs (AMD EPYC), summing to 95 s.", "r²SCAN relaxation, 2 runs (10 atoms, 5 steps): 11 s (196 k-points) and 15 s (484 k-points) on 16 vCPUs (AMD EPYC).", "r²SCAN single point with band energies (10 atoms, 242 k-points, bands at 126 k-points): 9 s on 16 vCPUs (AMD EPYC).", "r²SCAN single point with density of states (10 atoms, 98 k-points, 784-point k-mesh for the density of states): 24 s on 4 vCPUs (AMD EPYC).", "r²SCAN+SOC single point with density of states (10 atoms, 98 k-points, 784-point k-mesh for the density of states): 29 s on 16 vCPUs (AMD EPYC).", "Together these used 26 vCPU-minutes."]}}